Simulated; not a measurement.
{"formula": "RbAl(SeO4)2", "space_group": "P-3m1", "property": "elastic stiffness", "method": {"name": "r²SCAN, from the stresses under small strains with the atoms relaxed, at 0 K", "program": "dft", "known_error": "In our tests of r²SCAN on semiconductors and insulators without moments, the bulk modulus was typically 6% from the measured one (167 crystals), and the shear modulus 4%, mostly too high (57)."}, "notes": ["The remaining notes are on the crystal's structure and ground state.", "The gap in r²SCAN is typically 20 to 30% too narrow, by our tests."], "caution": "Some of these results are doubtful; see the notes after them.", "structure": {"cell": {"a": 5.254, "c": 7.998}, "sites": [["Rb", "1a", 0, 0, 0], ["Al", "1b", 0, 0, 0.5], ["Se", "2d", "1/3", "2/3", 0.2901], ["O", "2d", "1/3", "2/3", 0.0888], ["O", "6i", 0.1629, 0.8371, 0.3555]], "relaxed_in": "r²SCAN", "starting_structure": "a calculated one from the Materials Cloud three-dimensional crystals database, as copied in the data set Massive Atomic Diversity"}, "values": {"bulk_modulus_GPa": null, "shear_modulus_GPa": null, "young_modulus_GPa": null, "poisson_ratio": null, "elastically_stable": null, "elastic_constants_GPa": null, "density_g_per_cm3": 3.46}, "ground_state": {"method": "r²SCAN", "program": "dft", "energy_above_hull_meV_per_atom": 62, "magnetic_order": "none"}, "notes_on_the_results": {"notes": ["A strain of about 1% moves atoms by up to 0.40 Å, and that cell ends about 10 meV per atom below the relaxed crystal. So the crystal is unstable, or only a small barrier keeps it from a lower structure, and there are no reliable elastic constants. Atoms of the site O2, counting that element's sites in the structure's order, move furthest, one of them roughly along [1−1−1], under the strain ε₃ = +1%, ε₄ = +0.7%, ε₅ = −1.3% (x along a and y in the plane of a and b).", "A linear fit to the stresses all the same gives, in GPa, C₁₁ = 155, C₁₂ = 58.1, C₁₃ = 65.9, C₃₃ = −27.8, C₄₄ = 25.6, C₁₄ = 21.5 (atoms relaxed under strains of about 1%, x along a and y in the plane of a and b). By those the crystal would be mechanically unstable, but such a fit can't show that it is. These numbers may be far off, and don't count as results.", "That fit includes the lower structure's stress, so its numbers aren't this crystal's.", "The remaining notes are on the crystal's structure and ground state.", "The crystal lies 62 meV per atom above another structure of this formula, one from Alexandria in space group P-3."]}, "run_times": {"this_property": ["r²SCAN relaxation in a fixed cell for the elastic constants, 4 runs (12 atoms, 144 k-points): from 17 s (5 steps) to 39 s (12 steps) on 16 vCPUs (AMD EPYC), summing to 93 s."]}}